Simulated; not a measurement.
{"formula": "KRh2SbP", "space_group": "I4mm", "property": "optical response and colour of a metal", "method": {"name": "r²SCAN", "program": "dft", "known_error": "In our tests on 21 metals, its reflectance near 633 nm missed the measured one by 4 percentage points in the median, but by 19 to 28 in copper, TiN and AuAl₂, and in an earlier test by 38 in VN."}, "notes": ["The spectrum is that of independent particles, without local fields or spin–orbit coupling. The free electrons' damping isn't calculated, but taken as 0.1 eV. The transitions between bands are smeared by 0.1 eV, and their lifetimes, which would smooth peaks and dips, are left out.", "A reflectance is a flat surface's at normal incidence, and the colour is that of its mirror reflection in daylight. They and ε are means over polarisations. The film is free-standing and has that mean ε, and the sunlight is AM1.5G. The sphere is far smaller than the wavelength, and a value for a range is a mean over photon energy.", "The lowest plasmon is taken as the first energy at which ε₁ rises through zero with an ε₂ under 2, or under 5 if that zero is sharp. The strongest peak of energy loss can lie far higher."], "structure": {"cell": {"a": 4.006, "c": 14.141}, "sites": [["K", "2a", 0, 0, 0], ["Rh", "4b", 0, 0.5, 0.2166], ["Sb", "2a", 0, 0, 0.3356], ["P", "2a", 0, 0, 0.6378]], "relaxed_in": "r²SCAN", "starting_structure": "a calculated one from the Open Quantum Materials Database"}, "values": {"unscreened_plasma_energy_of_free_electrons_eV": 3.21, "least_unscreened_plasma_energy_over_polarisations_eV": 1.11, "polarisation_of_plasmon_and_onset": "across c", "lowest_plasmon_eV": 6.13, "interband_onset_eV": null, "reflectance_percent": {"450 nm": 44, "550 nm": 45, "633 nm": 35, "650 nm": 34}, "permittivity_at_633_nm": {"ε1": 10, "ε2": 8.2}, "interband_ε2": {"0.5 eV": 6.9, "0.75 eV": 9.1, "1 eV": 8.4, "1.25 eV": 8.4, "1.5 eV": 6.8, "2 eV": 8.1, "3 eV": 9.8, "5 eV": 5.7}, "colour_CIELAB": {"L*": 72, "a*": -10, "b*": -1, "C*": 10}, "sunlight_absorbed_by_an_opaque_piece_percent": 59, "daylight_through_a_10_nm_film_percent": 30, "width_of_hyperbolic_range_eV": 0.04, "absorption_of_a_small_sphere_in_water_um2_per_um3": {"400 to 700 nm": 14, "700 to 1350 nm": 7.1}, "mean_interband_ε2_from_800_to_2500_nm": 8.3}, "ground_state": {"method": "r²SCAN", "program": "dft", "energy_above_hull_meV_per_atom": 8, "magnetic_order": "none"}, "notes_on_the_results": {"notes": ["The free electrons' plasma energy is 3.21 eV (3.9 across c and 1.1 along c). The plasmon is given for light polarised across c, where the crystal conducts best. That polarisation's ε₁ first rises through zero at 1.07 eV, but with an ε₂ of 13 that is too damped to count as a plasmon. The lowest zero that is sharp, or has little loss, is the plasmon at 6.13 eV. By axis, the lowest plasmons are: 6.13 eV (a zero at 1.07 eV is too damped) across c and none under 8 eV (a zero at 0.48 eV is too damped) along c.", "Up to 8 eV, the mean ε₂ of the transitions between bands has a local peak of 20 at 2.4 eV. For light polarised across c, the ε₂ of the transitions between bands is already over 1 at 0.3 eV, the lowest energy that is looked at, so no onset is given. A clear window, in which it stays under 1 just above the plasmon, is looked for only where the plasmon lies under 5 eV.", "At 633 nm, depending on the polarisation, it reflects 33% across c and 39% along c, a contrast of 6 points.", "Between 0.5 and 5 eV, a small sphere of it in water absorbs with its most prominent peak at 1.48 eV, where its cross-section for each volume is 8.8 μm² per μm³ and ε is 2.8 + 8.8i for the polarisation that absorbs most. By 5 eV that cross-section has risen further, to 82. The sphere's plasmon needs ε₁ near −3.5 and a small ε₂.", "From 3.20 eV to 5.97 eV, ε₁ is negative for one polarisation and positive for another, and that is the widest of several such stretches. But to count as hyperbolic it has to be larger in size than ε₂ in both, and no such range is 0.05 eV wide. Within that stretch it comes nearest at 4.80 eV, where ε is −2.8 + 4.9i across c and 5.6 + 8.0i along c."]}, "run_times": {"this_property": ["r²SCAN single point with independent-particle optics (5 atoms, 512 k-points, 76 bands, k·p interpolation between the k-points): 31 s on 4 vCPUs (AMD EPYC)."]}}